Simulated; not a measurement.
{"formula": "La2SiO5", "space_group": "P2_1/c", "property": "Seebeck coefficient against doping and temperature", "of": {"carriers": "electrons"}, "method": {"name": "Boltzmann equation at a constant relaxation time, on HSE06's bands with spin–orbit coupling, as our own script fitted them to its levels and r²SCAN's", "program": "The DFT code and BoltzTraP2 26.3.1"}, "notes": ["BoltzTraP2 interpolated the bands from 64 k-points that symmetry leaves distinct, and misses further points near the edges by about 3 meV.", "Each mass is that of one parabolic band with as many electrons and the same conductivity or Seebeck coefficient.", "The values without an axis are for grains of all orientations side by side. In so low a symmetry the axes are the conductivity's principal ones, which are found anew at each doping and temperature.", "While one sign of carrier conducts, the coefficient depends on how the relaxation time changes with energy, and not on its length. The second set of values has scattering in proportion to the density of states, which in doped crystals missed measurements by more, nearly always falling short, and sometimes had the wrong sign.", "Doping only moves the Fermi level in the static crystal's bands, which is crude at 10²¹ per cm³. Phonon drag and polarons are left out, and whether the crystal can be so doped or so heated isn't calculated.", "The remaining notes are on the crystal's structure and ground state.", "The gap in r²SCAN is typically 20 to 30% too narrow, by our tests."], "caution": "Some of these results are doubtful; see the notes after them.", "values": {"net_doping_per_cm3": [1e+18, 1e+19, 1e+20, 1e+21], "seebeck_coefficient_microvolt_per_K": {"300 K": [-393, -198, -80, -81], "600 K": [-564, -370, -206, -108], "900 K": [-677, -480, -291, -138]}, "seebeck_coefficient_with_scattering_by_density_of_states_microvolt_per_K": {"300 K": [-354, -152, 37, 45], "600 K": [-467, -269, -77, 71], "900 K": [-556, -358, -162, 19]}, "seebeck_coefficient_by_axis_microvolt_per_K": {"best conducting": {"300 K": [-401, -207, -87, -90], "600 K": [-574, -379, -214, -112], "900 K": [-681, -484, -295, -135]}, "second": {"300 K": [-388, -193, -67, -51], "600 K": [-543, -348, -179, -84], "900 K": [-655, -458, -270, -153]}, "third": {"300 K": [-382, -187, -84, -89], "600 K": [-575, -382, -222, -122], "900 K": [-694, -497, -309, -127]}}, "conductivity_over_relaxation_time_1e18_per_ohm_m_s": {"300 K": [0.056, 0.53, 2.5, 9.1], "600 K": [0.02, 0.19, 1.5, 7.0], "900 K": [0.0093, 0.092, 0.84, 5.4]}, "conductivity_over_relaxation_time_by_axis_1e18_per_ohm_m_s": {"best conducting": {"300 K": [0.075, 0.71, 3.8, 15], "600 K": [0.029, 0.28, 2.2, 11], "900 K": [0.014, 0.14, 1.3, 8.4]}, "second": {"300 K": [0.057, 0.54, 2.4, 6.4], "600 K": [0.019, 0.18, 1.3, 4.9], "900 K": [0.0077, 0.076, 0.68, 3.9]}, "third": {"300 K": [0.036, 0.33, 1.4, 5.8], "600 K": [0.013, 0.12, 0.93, 4.8], "900 K": [0.0064, 0.063, 0.58, 3.8]}}, "fermi_level_above_the_conduction_band_bottom_eV": {"300 K": [-0.07, 0.0, 0.1, 0.2], "600 K": [-0.22, -0.1, 0.02, 0.17], "900 K": [-0.44, -0.26, -0.08, 0.12]}, "conductivity_mass_in_electron_masses": {"300 K": [0.5, 0.53, 1.1, 3.1], "600 K": [1.4, 1.5, 1.9, 4.0], "900 K": [3.0, 3.1, 3.4, 5.3]}, "seebeck_mass_in_electron_masses": {"300 K": [0.46, 0.44, 0.6, 2.8], "600 K": [0.87, 0.89, 1.1, 2.0], "900 K": [1.4, 1.4, 1.5, 1.8]}, "highest_power_factor_over_relaxation_time_1e10_W_per_m_K2_s": {"300 K": 6.2, "600 K": 8.7, "900 K": 11}, "doping_at_that_power_factor_per_cm3": {"300 K": 8e+20, "600 K": 7e+20, "900 K": 6e+20}, "seebeck_coefficient_at_that_power_factor_microvolt_per_K": {"300 K": -90, "600 K": -128, "900 K": -166}, "with_a_coefficient_of_at_least_100_microvolt_per_K": {"highest_power_factor_over_relaxation_time_1e10_W_per_m_K2_s": {"300 K": 2.1}, "doping_at_that_power_factor_per_cm3": {"300 K": 1e+19}, "seebeck_coefficient_at_that_power_factor_microvolt_per_K": {"300 K": -174}}, "gap_of_these_bands_eV": 6.22}, "structure": {"cell": {"a": 9.307, "b": 7.591, "c": 7.023, "beta": 108.86}, "sites": [["La", "4e", 0.0106, 0.125, 0.233], ["La", "4e", 0.3895, 0.1566, 0.0947], ["Si", "4e", 0.299, 0.5755, 0.0421], ["O", "4e", 0.112, 0.1269, 0.9531], ["O", "4e", 0.1207, 0.6313, 0.9944], ["O", "4e", 0.2916, 0.0725, 0.3674], ["O", "4e", 0.3656, 0.0372, 0.7515], ["O", "4e", 0.4087, 0.7412, 0.0529]], "relaxed_in": "r²SCAN", "starting_structure": "a calculated one from the Materials Project"}, "ground_state": {"method": "r²SCAN", "program": "dft", "energy_above_hull_meV_per_atom": 0, "magnetic_order": "none"}, "notes_on_the_results": {"notes": ["The bands are r²SCAN's, corrected by a fit to HSE06's own levels at 60 k-points. Near the edges the fit misses a point that is left out of it by about 30 meV, on average.", "The bands have a gap of 6.22 eV, against a gap of 5.10 eV in r²SCAN with spin–orbit coupling. HSE06 places f bands only roughly, so these results would be unreliable if the narrow f bands of La lay near a band edge, which this calculation doesn't tell.", "Within 0.3 eV of their bottom, the conduction bands have minima at Γ (one valley) and at the zone-boundary point k = (0, 0.5, 0.5) (one valley, 0.21 eV higher). Here k is in the reciprocal axes of the conventional cell. Near the conduction band's bottom the fit misses one of HSE06's own levels by 60 meV, so a valley there may be only the fit's, and the electrons' masses and coefficients may be well off. Valleys with a barrier of under 15 meV between them count as one.", "The highest power factor is sought among the dopings of 10¹⁷ to 10²¹ per cm³ that give the coefficient the carriers' own sign, and leave the Fermi level within 0.5 eV of the gap. At 300 K its coefficient is under 100 μV/K in size, so the carriers' own conduction of heat would leave a poor thermoelectric.", "The remaining notes are on the crystal's structure and ground state.", "Learned potentials relaxed some other structures of this formula and put them higher, and DFT didn't calculate them, so one may still be lower."], "on_the_method": {"known_error": "In our only tests with gaps over 1 eV in r²SCAN, on three oxides and TiCoSb, whose gaps reach 2.2 eV, it fell short of all 14 measured coefficients, typically by a third."}}, "run_times": {"this_property": ["r²SCAN+SOC single point with band energies, 6 runs (32 atoms, 24 k-points): from 21 s (bands at 5 k-points) to 79 s (bands at 42 k-points) on 16 vCPUs (AMD EPYC), summing to 4.4 min.", "Gaussian-process model of a hybrid's correction to the bands, 5 runs: 1 to 4 s each on 4 vCPUs, summing to 10 s.", "HSE06+SOC single point with band energies, 9 runs (32 atoms, 12 k-points, bands at 6 k-points, light settings): 2.5 to 4.1 min each on 32 vCPUs (AMD EPYC), summing to 28 min.", "BoltzTraP2, band interpolation and Boltzmann transport (32 atoms, 30 bands, 64 irreducible k-points): 21 s on 4 vCPUs (AMD EPYC).", "BoltzTraP2, band interpolation and search for valleys (32 atoms, 30 bands, 64 irreducible k-points): 10 s on 4 vCPUs (AMD EPYC).", "Together these used 16 vCPU-hours."]}}